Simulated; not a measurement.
{"formula": "V6FeCo", "space_group": "P4/mmm", "property": "Bader charges", "method": {"name": "r²SCAN, with Bader's analysis of the density", "program": "our DFT code", "known_error": "In our tests on over 100 crystals, our DFT code's and VASP's mean charges of an element differed by 0.01 e in the median, and by about 0.3 e at most, in perchlorates, where our DFT code's match a calculation with all the electrons."}, "notes": ["Sites are numbered by element in the order of the structure's list, and are given only where an element's atoms differ by 0.05 e or more.", "A Bader charge is not an oxidation state: in a salt it's usually smaller, and in an alloy it also counts how the atoms share the space.", "Our own script averages the atoms' charges, and gives any maximum of the density on a bond between two like atoms of a non-metal or metalloid to those atoms.", "Electrons between the atoms, as in an electride, count as an atom's unless the density has a maximum there.", "The remaining notes are on the crystal's structure and ground state.", "r²SCAN puts the magnetic metals Cr, Fe and Co too low in energy beside many of their compounds, so one that has been made can seem unstable, most of all where that element is among its competing phases.", "r²SCAN can give a metal moments that are too large, or that the real one lacks, and can choose the wrong order."], "caution": "The crystal's structure or ground state is in some doubt; see the notes after the results.", "values": {"mean_charges_e": {"V": 0.42, "Fe": -1.18, "Co": -1.34}, "charges_of_unlike_sites_e": {"V1": 0.17, "V2": 0.18, "V3": 0.54}, "mean_basin_volumes_Å3": {"V": 11.5, "Fe": 15.3, "Co": 15.4}}, "structure": {"cell": {"a": 4.127, "c": 5.838}, "sites": [["V", "1a", 0, 0, 0], ["V", "1d", 0.5, 0.5, 0.5], ["V", "4i", 0, 0.5, 0.2492], ["Fe", "1b", 0, 0, 0.5], ["Co", "1c", 0.5, 0.5, 0]], "relaxed_in": "r²SCAN", "starting_structure": "a calculated one from the Open Quantum Materials Database"}, "ground_state": {"method": "r²SCAN", "program": "our DFT code", "energy_above_hull_meV_per_atom": 55, "magnetic_order": "ferrimagnetic", "kind_of_order_is_decided_in_this_method": false}, "notes_on_the_results": {"notes": ["The remaining notes are on the crystal's structure and ground state.", "Another structure of this formula, one built by analogy with a form of V₆FeNi, in space group Pm-3, lies 51 meV per atom below the crystal.", "The magnetic order is undecided, since the lowest states are too close to rank with confidence."]}, "run_times": {"this_property": ["Our DFT code, r²SCAN single point with Bader charges (8 atoms, 864 k-points, spin-polarised): 3.1 min on 4 vCPUs (Intel Xeon)."]}}